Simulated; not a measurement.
{"formula": "K3CrRh2Se6", "space_group": "C2/m", "property": "relaxed structure and formation energy", "method": {"name": "r²SCAN", "program": "dft", "known_error": "On compounds other than oxides and halides in our tests, it missed measured formation enthalpies by 0.06 eV per atom and volumes by 1.6% on average. Its competing phases and elements may have used any of our builds. Put on one zero, their energies agreed within 0.13 meV per atom in nine of ten, but about one magnetic run in fifty ended in another state."}, "notes": ["A learned potential took the relaxation's first steps, and DFT finished it. No distortion of lower symmetry was looked for, except any that an order of spins or orbitals brings, so the crystal may be unstable against one.", "The hull is built from a list of measured and predicted phases of these elements, in the same method. Most of those were relaxed by a learned potential and then loosely by DFT, which in a few left the potential's cell as it was.", "In our tests the cohesive energies of 22 transition metals missed by 0.4 eV per atom on average, and a compound carries its elements' errors in proportion.", "A label such as K1 counts that element's sites, in the structure's order.", "Our list of phases has no other structure of this formula, so none was compared.", "Its gap is called direct or indirect in the zone of the magnetic cell, which is twice as large as the crystal's primitive cell and folds its bands.", "r²SCAN can choose the wrong magnetic order, or give one to a crystal that really has none."], "caution": "Some of these results are doubtful; see the notes after them.", "structure": {"cell": {"a": 6.642, "b": 11.507, "c": 7.579, "beta": 107}, "sites": [["K", "2a", 0, 0, 0], ["K", "4g", 0, 0.3339, 0], ["Cr", "2d", 0, 0.5, 0.5], ["Rh", "4h", 0, 0.1667, 0.5], ["Se", "4i", 0.2211, 0, 0.6748], ["Se", "8j", 0.2269, 0.3314, 0.6749]], "relaxed_in": "r²SCAN", "before_relaxation": {"source": "a calculated one from the Alexandria database", "space_group": "C2/m", "cell": {"a": 6.72, "b": 11.637, "c": 7.575, "beta": 107.18}, "sites": [["K", "2a", 0, 0, 0], ["K", "4g", 0, 0.333, 0], ["Cr", "2d", 0, 0.5, 0.5], ["Rh", "4h", 0, 0.1666, 0.5], ["Se", "4i", 0.2217, 0, 0.6723], ["Se", "8j", 0.2252, 0.3322, 0.6721]]}}, "values": {"formation_energy_eV_per_atom": -0.945, "energy_above_hull_meV_per_atom": 12, "cohesive_energy_eV_per_atom": 3.62, "band_gap_eV": 1.27, "gap_is_direct": false, "least_direct_gap_eV": 1.37, "density_g_per_cm3": 5.09, "volume_Å3_per_atom": 23.08, "magnetic_order": "antiferromagnetic", "kind_of_order_is_decided_in_this_method": true, "net_moment_μB_per_formula_unit": 0.0, "dimensions_of_bonding": 3, "is_polar": false, "nearest_neighbours_Å": {"Rh–Se": 2.54, "Cr–Se": 2.57, "K–Se": 3.22}, "neighbours": {"K1": "6 Se (2 at 3.22 and 4 at 3.24 Å)", "K2": "6 Se (2 at 3.22 and 4 at 3.24 Å)", "Cr": "6 Se at 2.57 Å [CrSe₆ octahedron, angles 82 to 98°]", "Rh": "6 Se at 2.54 Å [RhSe₆ octahedron, angles 82 to 97°]", "Se1": "2 Rh at 2.54 Å, 1 Cr at 2.57 Å and 3 K (1 at 3.22 and 2 at 3.24 Å)", "Se2": "2 Rh at 2.54 Å, 1 Cr at 2.57 Å and 3 K (1 at 3.22 and 2 at 3.24 Å)"}, "shortest_distances_of_other_pairs_Å": {"K–K": 3.82, "Cr–Rh": 3.83, "Rh–Rh": 3.83}, "lowest_mixture_of_other_formulas": [{"formula": "KRhSe2", "space_group": "P-3m1", "share_of_atoms": 0.667, "formation_energy_eV_per_atom": -0.872, "structure_is_from": "Alexandria"}, {"formula": "KCrSe2", "space_group": "R-3m", "share_of_atoms": 0.333, "formation_energy_eV_per_atom": -1.127, "structure_is_by_analogy": true}], "energy_above_that_mixture_meV_per_atom": 12}, "notes_on_the_results": {"notes": ["Through its 6 Se, Cr shares edges with 6 Rh. Through its 6 Se, Rh shares edges with 3 Cr and 3 Rh. That count leaves out K.", "The formation energy is relative to bcc K, antiferromagnetic bcc Cr, fcc Rh and trigonal Se.", "Without a U, the gap in r²SCAN of a compound with moments on an open d shell can be several times too narrow."]}, "run_times": {"relaxation_and_ground_state": ["The learned potential PET-OMat, first guess at the structure, which DFT may not use (12 atoms): 10 s on 4 vCPUs (AMD EPYC).", "r²SCAN single point, 6 runs (12 atoms): from 13 s (40 k-points, light settings) to 25 s (32 k-points, spin-polarised) on 4 vCPUs (Intel Xeon), summing to 2.0 min.", "r²SCAN single point, 7 runs (spin-polarised): from 6 s (24 atoms, 18 k-points, light settings) to 68 s (24 atoms, 90 k-points) on 16 vCPUs, summing to 2.9 min.", "r²SCAN relaxation (12 atoms, 32 k-points, spin-polarised, 5 steps): 6 s on 16 vCPUs (AMD EPYC).", "r²SCAN single point with band energies, 3 runs (24 atoms, 90 k-points, spin-polarised): from 87 s (bands at 15 k-points) to 3.1 min (bands at 110 k-points) on 16 vCPUs (Intel Xeon), summing to 6.8 min.", "Together these used 2.8 vCPU-hours."]}}